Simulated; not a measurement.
{"material": "amorphous Ta₄₃Ti₃₃Si₂₄ oxide", "family": "amorphous high-κ oxides", "design": {"base": "Ta", "second": "Ti", "second_percent": 33, "third": "Si", "third_percent": 24, "fourth": null, "fourth_percent": 0, "nitrogen": 0}, "nominal_atomic_percent": {"O": 68.9, "Si": 7.47, "Ta": 13.37, "Ti": 10.26}, "method": "One cell of this glass, which learned potentials quenched from the melt and DFT then relaxed. One cell's values scatter about the glass's. Springs kept the hot anions from pairing. So fast a quench leaves more disorder than a real glass has, and the composition may really crystallise or unmix. VASP then calculated the cells in r²SCAN+rVV10 at one k-point, without spin. A cell counts as relaxed if no force is over 0.15 eV/Å. A learned potential proposes how the ions follow a strain or a field, and directions in which it slides are pinned. That can leave one cell's modulus a fifth too high. The moduli are Voigt's averages, an upper bound. Neighbours are counted within 1.32 times the cation's usual distance to its three nearest anions, and their means are over the cations. The mean bond length averages each kind of bond's median. The formation energy is from the elements' crystals and molecules, whose runs had their own cutoff and k-meshes, with no correction. The electrons' responses are plain r²SCAN's. The spectrum is of independent electrons on a finer mesh, with the empty bands raised by HSE06's shift. Tauc's line is fitted where α is 30,000 to 200,000 per cm, and no gap is given where it ends well below the cells' lowest transitions. The index is at 633 nm, from ε∞ in a finite field, with that spectrum's dispersion.", "check_against_measurements": {"summary": "Against measurements on dense films and bulk glasses of oxides and oxynitrides, this method's mean error, and its root-mean-square error in a change, were: density 1% low and 5% (45 cases); Young's modulus 18% low and 21% (29 cases); index 1% high and 3% (34 cases); dielectric constant κ 3% low and 37% (76 cases); Tauc gap 13% low and 23% (31 cases, and 1 with no value). Over amorphous materials of all sorts, they were 1% high and 2% for 50 bond lengths, and 1% high and 13% for 53 coordination numbers. No formation energy or thermal conductivity was compared.", "properties": {"density": {"bar": "met", "least_change_taken_as_resolved": "12%"}, "Young's modulus": {"bar": "missed, with an error in a change of 21% (23% among films), against a bar of 11% and 64% for predicting no change", "least_change_taken_as_resolved": "26%"}, "refractive index": {"bar": "missed, with an error in a change of 4.1% among films, against a bar of 3.5% and 19% for predicting no change", "least_change_taken_as_resolved": "7%"}, "dielectric constant κ": {"bar": "missed, with an error in a change of 37% (45% among films), against a bar of 15% and 90% for predicting no change", "least_change_taken_as_resolved": "57%"}, "Tauc gap": {"bar": "missed, with an error in a change of 23%, against a bar of 9% and 39% for predicting no change", "least_change_taken_as_resolved": "26%"}, "mean bond length": {"bar": "missed, with an error in a change of 2.7% among films, against a bar of 2% and 22% for predicting no change", "least_change_taken_as_resolved": "4%"}, "mean coordination number": {"bar": "missed, with an error in a change of 13% (15% among films), against a bar of 10% and 69% for predicting no change", "least_change_taken_as_resolved": "17%"}}}, "atoms_in_the_cell": {"O": 66, "Si": 8, "Ta": 12, "Ti": 10}, "density_g_per_cm3": 5.242, "youngs_modulus_gpa": 88.339, "mean_coordination": 5.0, "mean_bond_length_angstrom": 1.854, "formation_energy_ev_per_atom": -3.084, "bulk_modulus_gpa": 69.841, "shear_modulus_gpa": 34.261, "failures": [], "structure_from_the_learned_potential": {"cubic_cell_side_angstrom": 10.752, "positions_angstrom": {"O": [[6.517, 9.017, 1.615], [6.353, 2.664, 5.693], [9.741, 4.763, 4.066], [3.859, 8.357, 0.815], [3.546, 3.971, 10.035], [8.8, 0.45, 7.208], [5.128, 0.215, 4.906], [6.515, 3.784, 9.796], [0.069, 2.143, 7.688], [9.686, 8.799, 7.877], [8.897, 9.845, 2.257], [0.585, 4.251, 1.588], [8.577, 2.194, 9.084], [2.143, 2.323, 0.383], [7.887, 5.349, 5.881], [10.705, 1.807, 2.203], [5.946, 5.218, 7.346], [3.189, 1.525, 5.985], [8.439, 7.603, 5.943], [2.45, 0.989, 8.862], [10.521, 0.173, 9.231], [10.317, 5.724, 6.94], [2.001, 6.485, 0.301], [1.043, 4.471, 9.441], [1.422, 7.117, 8.035], [3.352, 4.459, 1.827], [8.724, 7.423, 3.379], [1.279, 8.038, 2.419], [8.916, 5.248, 1.698], [5.669, 6.77, 5.192], [4.935, 6.245, 9.94], [4.499, 4.155, 4.079], [0.454, 7.329, 4.886], [7.097, 9.352, 4.12], [4.857, 1.313, 10.548], [0.528, 1.724, 5.069], [5.072, 7.596, 7.543], [2.896, 2.153, 3.079], [7.635, 6.838, 8.505], [7.055, 0.776, 1.213], [7.365, 6.69, 0.343], [0.995, 8.935, 10.0], [5.884, 8.993, 9.831], [6.926, 5.035, 3.533], [9.703, 7.271, 10.18], [5.599, 6.614, 2.118], [8.325, 2.692, 3.415], [3.249, 5.47, 7.73], [9.224, 3.077, 5.979], [8.38, 9.755, 10.461], [2.01, 10.04, 4.114], [2.882, 8.149, 5.965], [3.305, 9.147, 8.524], [2.941, 6.341, 3.936], [8.855, 4.823, 9.662], [6.908, 9.084, 7.075], [4.69, 0.173, 2.128], [1.243, 10.257, 6.864], [8.619, 2.977, 0.727], [5.305, 2.671, 2.045], [4.185, 8.422, 3.615], [9.507, 9.665, 4.858], [5.236, 0.363, 7.659], [4.52, 2.844, 8.047], [1.192, 3.946, 6.333], [1.923, 10.349, 1.225]], "Si": [[0.054, 2.79, 6.199], [4.007, 3.328, 2.784], [8.104, 3.428, 9.997], [8.421, 6.369, 9.829], [5.518, 1.269, 1.263], [9.646, 1.243, 8.333], [8.635, 9.059, 3.657], [7.724, 10.042, 1.139]], "Ta": [[1.289, 5.246, 7.787], [4.813, 6.047, 3.798], [1.991, 4.628, 0.45], [5.059, 4.602, 8.776], [7.731, 3.667, 4.96], [1.687, 1.318, 1.848], [9.59, 3.514, 2.257], [5.55, 7.601, 0.306], [5.367, 9.806, 3.506], [2.078, 8.035, 4.249], [2.006, 8.381, 0.784], [9.657, 6.238, 5.293]], "Ti": [[6.847, 6.884, 6.832], [7.643, 6.228, 2.345], [1.806, 0.502, 5.449], [8.662, 9.505, 6.546], [4.962, 1.507, 6.32], [5.391, 9.352, 8.137], [3.181, 7.495, 7.578], [3.615, 2.151, 9.567], [1.642, 10.216, 8.59], [9.835, 9.021, 9.611]]}}, "structure_relaxed_by_dft": {"cubic_cell_side_angstrom": 10.759, "positions_angstrom": {"O": [[6.519, 9.022, 1.624], [6.344, 2.673, 5.704], [9.759, 4.767, 4.043], [3.854, 8.37, 0.809], [3.56, 3.965, 10.04], [8.814, 0.45, 7.21], [5.113, 0.217, 4.926], [6.524, 3.791, 9.806], [0.071, 2.146, 7.686], [9.706, 8.809, 7.874], [8.904, 9.856, 2.255], [0.568, 4.255, 1.567], [8.593, 2.206, 9.093], [2.149, 2.328, 0.403], [7.905, 5.36, 5.885], [10.712, 1.823, 2.222], [5.965, 5.227, 7.351], [3.175, 1.547, 6.006], [8.445, 7.618, 5.942], [2.441, 0.996, 8.876], [10.53, 0.175, 9.241], [10.327, 5.716, 6.946], [2.012, 6.484, 0.294], [1.057, 4.445, 9.434], [1.424, 7.104, 8.038], [3.346, 4.469, 1.83], [8.73, 7.433, 3.381], [1.288, 8.04, 2.422], [8.912, 5.261, 1.694], [5.69, 6.792, 5.196], [4.941, 6.245, 9.949], [4.502, 4.16, 4.088], [0.456, 7.334, 4.894], [7.111, 9.37, 4.138], [4.863, 1.299, 10.549], [0.524, 1.707, 5.068], [5.076, 7.603, 7.555], [2.898, 2.157, 3.097], [7.667, 6.857, 8.506], [7.054, 0.777, 1.221], [7.37, 6.705, 0.342], [0.987, 8.936, 9.988], [5.891, 8.99, 9.829], [6.923, 5.046, 3.536], [9.72, 7.291, 10.209], [5.599, 6.615, 2.114], [8.312, 2.69, 3.421], [3.266, 5.462, 7.739], [9.229, 3.081, 5.969], [8.375, 9.763, 10.461], [2.035, 10.048, 4.11], [2.883, 8.151, 5.982], [3.294, 9.145, 8.545], [2.942, 6.338, 3.945], [8.868, 4.838, 9.675], [6.921, 9.1, 7.088], [4.687, 0.176, 2.147], [1.246, 10.264, 6.87], [8.618, 2.987, 0.738], [5.297, 2.68, 2.034], [4.19, 8.418, 3.631], [9.539, 9.67, 4.86], [5.194, 0.357, 7.668], [4.529, 2.845, 8.055], [1.198, 3.942, 6.309], [1.908, 10.35, 1.217]], "Si": [[0.053, 2.785, 6.193], [4.003, 3.336, 2.789], [8.118, 3.44, 10.01], [8.439, 6.387, 9.841], [5.514, 1.268, 1.269], [9.654, 1.246, 8.342], [8.648, 9.073, 3.66], [7.727, 10.053, 1.139]], "Ta": [[1.304, 5.223, 7.776], [4.827, 6.053, 3.803], [1.992, 4.62, 0.438], [5.071, 4.607, 8.781], [7.726, 3.671, 4.961], [1.687, 1.31, 1.868], [9.596, 3.522, 2.271], [5.546, 7.613, 0.313], [5.374, 9.811, 3.519], [2.086, 8.039, 4.25], [1.998, 8.384, 0.772], [9.663, 6.243, 5.299]], "Ti": [[6.852, 6.885, 6.838], [7.652, 6.245, 2.341], [1.811, 0.496, 5.451], [8.676, 9.512, 6.542], [4.944, 1.519, 6.341], [5.408, 9.353, 8.133], [3.175, 7.496, 7.599], [3.619, 2.145, 9.574], [1.647, 10.219, 8.598], [9.835, 9.035, 9.613]]}}, "run_times": ["melt and quench on the learned potential PET-MAD-S 1.6 (with VASP's single points, to correct its pressure), 6 runs (96 to 103 atoms): 6,580 to 8,562 s each on 4 vCPUs (AMD EPYC).", "r²SCAN+rVV10 relaxation in VASP, 6 runs (96 to 103 atoms): 388 to 3,729 s each on 16 vCPUs (AMD EPYC).", "r²SCAN response to a field in VASP, 4 runs (96 to 103 atoms): 1,210 to 3,221 s each on 16 vCPUs (AMD EPYC, Intel Xeon).", "r²SCAN+rVV10 force constants in VASP, 4 runs (96 to 103 atoms): 688 to 933 s each on 16 vCPUs (AMD EPYC).", "r²SCAN+rVV10 elastic constants in VASP, 6 runs (96 to 103 atoms): 929 to 3,180 s each on 16 vCPUs (AMD EPYC, Intel Xeon).", "HSE06 levels in VASP, 4 runs (96 to 103 atoms): 144 to 399 s each on 16 vCPUs (AMD EPYC).", "r²SCAN optical spectrum in VASP, 4 runs (96 to 103 atoms): 601 to 927 s each on 16 vCPUs (AMD EPYC, Intel Xeon).", "r²SCAN response to a field in VASP (again, by damped steps, as the Born charges had missed their sum rule) (100 atoms): 3,495 s on 16 vCPUs (AMD EPYC)."]}